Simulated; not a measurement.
{"formula": "BaPb(SO4)2", "space_group": "Pmc2_1", "property": "refractive index and optical absorption", "method": {"name": "r²SCAN by independent particles, moved to HSE06's gap, without excitons, local fields, phonons or spin–orbit coupling", "program": "dft", "known_error": "In our tests on 54 crystals with direct gaps over 1.2 eV, it missed the refractive index measured below the gap by 3% on average, while Abbe numbers were about a quarter too high, and absorption near the edge was often only half the measured."}, "notes": ["If p, d or f levels of Pb form a band edge, spin–orbit coupling mixes them, which can brighten a weak or forbidden transition, though not one that parity forbids, and can shrink the spread between polarisations.", "The onsets share the error of HSE06's gap. In our tests on 56 compounds of Tl, Pb or Bi, HSE06 without spin–orbit coupling missed the measured gap by 0.5 eV on average, and was usually too wide.", "Coordinates of k are in the reciprocal axes of the conventional cell.", "The remaining notes are on the crystal's structure and ground state.", "The gap in r²SCAN is typically 20 to 30% too narrow, by our tests.", "With spin–orbit coupling a gap in r²SCAN is usually too narrow, so it needn't be nearer the real one than the gap without."], "caution": "Some of these results are doubtful; see the notes after them.", "values": {"refractive_index_at_long_wavelengths": 1.78, "electronic_permittivity": 3.16, "refractive_index_at_589_nm": 1.8, "refractive_index_at_589_nm_by_polarisation": {"along a": 1.79, "along b": 1.8, "along c": 1.81}, "birefringence_at_long_wavelengths": 0.019, "birefringence_at_589_nm": 0.019, "abbe_number": 54, "onset_of_direct_absorption_at_1_per_μm_eV": 6.31, "onset_above_band_gap_eV": 0.23, "onset_of_direct_absorption_at_10_per_μm_eV": 6.74, "direct_absorption_at_589_nm_per_μm": 0, "efficiency_of_an_ideal_solar_cell_0.5_μm_thick_by_direct_absorption_percent": 0.0}, "structure": {"cell": {"a": 5.452, "b": 7.008, "c": 8.679}, "sites": [["Ba", "2a", 0, 0.0851, 0], ["Pb", "2b", 0.5, 0.4048, 0.358], ["S", "2a", 0, 0.4327, 0.6076], ["S", "2b", 0.5, 0.0607, 0.7426], ["O", "2a", 0, 0.3182, 0.4638], ["O", "2a", 0, 0.3118, 0.7445], ["O", "2b", 0.5, 0.1391, 0.5854], ["O", "2b", 0.5, 0.2108, 0.8623], ["O", "4c", 0.2226, 0.4422, 0.1057], ["O", "4c", 0.2814, 0.0645, 0.264]], "relaxed_in": "r²SCAN", "starting_structure": "a calculated one from the Materials Project"}, "ground_state": {"method": "r²SCAN", "program": "dft", "energy_above_hull_meV_per_atom": 5, "magnetic_order": "none"}, "notes_on_the_results": {"notes": ["Every transition is moved up by 0.99 eV, which makes the least direct gap 6.17 eV, as in HSE06. The band gap in HSE06 is 6.08 eV, and without phonons nothing is absorbed between the two.", "The transition across r²SCAN's least direct gap, at the zone-boundary point k = (0.5, 0.5, 0), is weak: its Kane energy 2|p|²/m is 0.02 eV, as a mean over polarisations (0.00 along a, 0.00 along b and 0.07 along c). That is summed over the 2 transitions within about 0.03 eV of the lowest. The first transition at that point whose mean Kane energy is 1 eV or more lies 1.07 eV higher.", "Some polarisation reaches 1 per μm at 6.29 eV, and at 6.44 eV all of them do, a spread of 0.16 eV. By axis, it is first reached at 6.29 eV along a, 6.37 eV along b and 6.44 eV along c.", "Up to 13 eV, the mean ε₂, smoothed by 0.1 eV, has peaks of 2.5 at 7.7 eV, 3.6 at 8.7 eV, 3.2 at 9.8 eV and 3.9 at 12.1 eV.", "Spin–orbit coupling, which is left out, narrows the least direct gap by 0.73 eV, and may move the onsets by as much."]}, "run_times": {"this_property": ["HSE06 single point with band energies (24 atoms, 24 k-points, bands at 5 k-points): 30 s on 16 vCPUs (Intel Xeon).", "r²SCAN single point with independent-particle optics (24 atoms, 48 k-points, 24-point k-mesh for the optics, 166 bands, k·p interpolation between the k-points): 97 s on 4 vCPUs (Intel Xeon).", "r²SCAN single point with independent-particle optics (24 atoms, 48 k-points, 1 k-point for the optics, 56 empty bands): 51 s on 4 vCPUs (Intel Xeon).", "Together these used 18 vCPU-minutes."]}}